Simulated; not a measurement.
{"formula": "Ba2Ca(BO3)2", "space_group": "C2/m", "property": "point defect", "of": {"defect": "Ba on Ca's site"}, "method": {"name": "r²SCAN supercell at one k-point, searched from several starting structures in PBEsol, relaxed in VASP, given its energies by single points in our DFT code, corrected for its size, and set against HSE06's band edges", "program": "VASP 6.6.1 for the supercells' structures, with our DFT code for their energies, our DFT code for the band edges and the permittivity, and pydefect 0.10.1 for the correction", "known_error": "This sort of defect wasn't checked systematically, but donors' levels deeper than 0.1 eV were 0.4 eV from measured ones on average, and anion vacancies' 0.6 eV; formation energies were 0.5 eV off for Schottky and Frenkel pairs, nearly all in halides, and a like calculation of neutral oxygen vacancies was 0.8 eV off. All those tests but the oxygen vacancies' had VASP's energies for the supercells, and not our DFT code's. The cells weren't relaxed again in our DFT code, which would usually change the energies only slightly."}, "notes": ["Charges from +2 to −2 were calculated, in a supercell of 66 atoms whose images lie 9.7 Å apart. There, at one mean-value k-point, away from Γ, VASP relaxed 16 defect structures with PBEsol, and then, with r²SCAN, the best at each charge that the defect held. A relaxation stops, often at its first step in the second functional, once it is predicted to gain under 4 meV more in the first or 8 meV in the second, and that gain is counted. One that runs out of steps may have up to 50 meV left. The size correction (after Kumagai and Oba) uses a static permittivity of 10.9 to 13.0 by axis.", "O₂ is taken as no richer than at 1000 K and 1 bar, and all else is at 0 K.", "An electron that might trap itself beside it wasn't sought. Only the nearest neighbours are listed, so longer bonds may be left out. HSE06 often makes so wide a gap too narrow, by a few tenths of an eV or, in the widest, by over 2 eV, so levels may lie further from one edge or both than is given, and one just inside the true gap may be missed. The edges' error also passes into the formation energies of charged states, and of those with a shallow or localised carrier.", "The remaining notes are on the crystal's structure and ground state.", "The gap in r²SCAN is typically 20 to 30% too narrow, by our tests."], "caution": "Some of these results are doubtful; see the notes after them.", "values": {"host_band_gap_eV": 5.9, "stable_charges": [0, -1], "transition_levels": [{"charges": "0/-1", "above_valence_band_eV": 5.5, "below_conduction_band_eV": 0.4}], "formation_energy_with_fermi_level_at_valence_band_top_eV": {"0": 0.93, "-1": 6.43, "-2": 12.37}, "formation_energy_with_fermi_level_in_mid_gap_eV": 0.93, "growth_for_these_energies": {"favours_the_defect": "most", "chemical_potentials_from_elements_at_0_K_eV": {"Ba": -4.51, "Ca": -5.34}, "in_equilibrium_with": ["solid Ba₃(BO₃)₂ from our own calculations"]}, "opposite_growth": {"chemical_potentials_from_elements_at_0_K_eV": {"Ba": -5.09, "Ca": -5.34}, "in_equilibrium_with": ["solid Ca₃(BO₃)₂ from the Materials Project"], "adds_to_formation_energy_eV": 0.57}, "unpaired_electrons": {"0": 0, "-1": 1}}, "structure": {"cell": {"a": 9.674, "b": 5.446, "c": 6.64, "beta": 119.52}, "sites": [["Ba", "4i", 0.2115, 0, 0.6843], ["Ca", "2a", 0, 0, 0], ["B", "4i", 0.4371, 0, 0.2449], ["O", "4i", 0.2771, 0, 0.1763], ["O", "8j", 0.0176, 0.2805, 0.2733]], "relaxed_in": "r²SCAN", "starting_structure": "a measured one from the Crystallography Open Database"}, "ground_state": {"method": "r²SCAN", "program": "our DFT code", "energy_above_hull_meV_per_atom": 0, "magnetic_order": "none"}, "notes_on_the_results": {"notes": ["Aligned by the mean electrostatic potential, HSE06's valence-band top lies 0.82 eV below r²SCAN's, and its conduction-band bottom 0.34 eV above r²SCAN's, whose gap is 4.73 eV with the supercell's settings. Unless it is said below, a deep level stays put while those edges move, so its depth changes by that edge's shift.", "The formation energies and levels are from single points in our DFT code with r²SCAN, at the same k-point, on the structures that VASP relaxed: the perfect cell's and the defect's at charges of 0, −1 and −2, and also as the trapped hole distorts it. The elements' energies are our DFT code's too, as the chemical potentials are. The structures, the spins, the orbitals that decide which states count and the relaxation that follows a capture are VASP's. So are r²SCAN's own gap and band edges above, and the energy by which the perfect crystal traps a carrier, which therefore compares only roughly with the energies here.", "At a charge of 0, it has 6 O at 2.50 to 2.58 Å, where Ca had 6 O at 2.32 Å. At a charge of −1, with one unpaired electron and 53% of the atoms' spin on three Ba, it has 6 O at 2.51 to 2.66 Å, where Ca had 6 O at 2.32 Å. At a charge of +1 the defect has the localised hole. It is shared by two O, which close from 2.38 to 2.17 Å and hold 48% and 39% of its orbital.", "The following capture's numbers are only for information, and aren't settled, since the energy of one of its two charges isn't. At a charge of +1 the defect can capture an electron from the conduction-band bottom, which frees 5.15 eV. The atoms then move, by 4.1 amu^½ Å in mass-weighted distance, and give 1.32 eV to phonons, so the emission peaks at 3.83 eV. Of that relaxation, 0.44 eV is the correction for the cell's size, mostly for the ions' polarisation beyond it. The motion and its forces are only those within the cell. By the forces that set off that motion, the phonons' mean energy is 81 meV, and so the Huang–Rhys factor is 16. That makes the band 0.77 eV wide at half its height in the cold, and 0.80 eV at 300 K. The two states' parabolas cross 2.8 eV up, which is the classical barrier to capture without light. Any error in HSE06's gap passes into these energies.", "A hole traps itself beside it by 0.70 eV, and in the perfect crystal by 0.69 eV, both by VASP, so the defect hardly binds it, and the energy and levels at a charge of +1 aren't counted.", "These numbers aren't settled, and are only for information. With the Fermi level at the valence-band top, the formation energy came out at 0.18 eV at a charge of +1. A localised carrier's energy is from an orbital of the distorted cell without it, and moves with its band edge from r²SCAN to HSE06. Counted from the valence-band top, the runs put the level (+1/0) at 0.75 eV."]}, "run_times": {"this_property": ["Our DFT code, r²SCAN single point, 6 runs: from 13 s (11 atoms, 60 k-points) to 53 s (66 atoms, 1 k-point) on 4 vCPUs, summing to 3.2 min.", "Our DFT code, HSE06 single point (11 atoms, 36 k-points): 19 s on 16 vCPUs (AMD EPYC).", "Our DFT code, r²SCAN single point with band energies, 2 runs (11 atoms, 135 k-points): 17 s (bands at 4 k-points) and 24 s (bands at 16 k-points) on 4 vCPUs.", "Our DFT code, r²SCAN DFPT Γ-point phonons, permittivity and Born charges with their ground state (11 atoms, 60 k-points, further k-points of its own for the field's response): 18 s on 16 vCPUs (AMD EPYC).", "pydefect, finite-size charge corrections, 20 runs: 2 to 6 s each on 4 vCPUs, summing to 60 s.", "Its runs, timed or not, include those on the perfect crystal, and any on an element, but not those behind its hull of competing phases."]}}